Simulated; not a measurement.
{"material": "amorphous Ta₉₅Al₅ oxide", "nominal_atomic_percent": {"Al": 1.45, "O": 71.01, "Ta": 27.54}, "how_its_cells_were_made": "The learned potential PET-MAD-S 1.6 cooled 6 melts of about 100 atoms (starting temperature 4200 to 4500 K) at 92 to 98 K/ps, with its pressure corrected to DFT's, to 45% of their starting temperature, and then to 300 K in a few ps. VASP, in r²SCAN+rVV10 without spin, then relaxed each glass's atoms and volume at 0 K. Springs kept the hot anions from pairing. So fast a quench leaves more disorder than a real glass has, and the composition may really crystallise or unmix.", "cell": "Number 6 of 6. One cell's values scatter about the glass's.", "atoms_in_the_cell": {"Al": 2, "O": 73, "Ta": 28}, "structure": {"method": "A learned potential's quench, last relaxed in r²SCAN+rVV10 by our DFT code.", "cubic_cell_side_angstrom": 11.48, "positions_angstrom": {"Al": [[1.71, 3.07, 4.96], [2.44, 0.55, 8.89]], "O": [[3.89, 8.87, 8.66], [4.61, 1.64, 4.91], [8.94, 5.78, 11.22], [8.5, 2.14, 8.02], [7.03, 4.15, 10.23], [2.53, 3.96, 6.23], [0.67, 2.32, 0.63], [7.22, 4.42, 7.9], [0.77, 9.44, 10.69], [2.03, 2.09, 9.68], [9.89, 3.8, 1.5], [6.83, 4.09, 4.44], [4.72, 6.06, 1.72], [4.02, 3.81, 11.13], [8.61, 7.55, 1.85], [3.3, 1.61, 0.85], [8.94, 3.95, 6.08], [6.19, 1.72, 7.26], [8.44, 11.02, 3.73], [8.52, 10.96, 6.83], [5.38, 11.26, 0.39], [8.12, 10.47, 0.78], [6.2, 1.21, 2.64], [5.57, 5.92, 10.79], [9.74, 4.96, 8.83], [11.35, 6.68, 10.53], [1.38, 9.01, 6.15], [6.33, 2.38, 0.18], [5.28, 3.91, 6.4], [1.68, 10.62, 1.39], [9.4, 2.47, 3.7], [1.53, 8.4, 8.51], [6.74, 9.32, 2.68], [7.68, 8.86, 5.14], [10.89, 0.72, 2.32], [1.95, 7.23, 2.02], [2.9, 10.98, 10.31], [9.52, 2.7, 10.64], [6.38, 6.91, 3.93], [3.67, 0.98, 7.74], [4.7, 8.26, 5.84], [7.47, 1.68, 5.23], [4.26, 8.52, 3.11], [3.3, 10.54, 6.1], [3.84, 0.05, 2.7], [10.11, 8.44, 6.17], [2.63, 2.73, 3.49], [10.58, 7.54, 8.27], [7.67, 6.96, 8.94], [10.99, 6.23, 1.62], [5.01, 3.56, 2.24], [9.21, 5.5, 3.59], [9.26, 8.55, 10.51], [2.72, 6.73, 6.64], [8.46, 1.44, 1.48], [10.17, 9.48, 3.6], [10.53, 9.52, 1.22], [10.46, 10.19, 8.81], [4.85, 5.91, 7.92], [10.36, 0.36, 11.17], [1.21, 10.66, 4.05], [5.93, 10.83, 7.65], [7.48, 0.35, 9.93], [1.35, 11.05, 7.91], [4.27, 5.36, 4.44], [0.24, 3.98, 4.66], [5.62, 10.64, 4.98], [1.41, 1.5, 5.65], [10.98, 10.75, 6.14], [1.59, 4.66, 0.17], [2.59, 7.28, 11.03], [3.79, 9.2, 0.4], [7.12, 4.98, 1.7]], "Ta": [[2.31, 2.88, 11.29], [8.56, 9.35, 2.24], [3.7, 7.64, 1.62], [4.25, 1.91, 3.08], [11.39, 9.1, 7.56], [4.8, 0.36, 6.4], [5.72, 4.22, 0.38], [5.87, 5.29, 3.33], [0.98, 6.36, 0.46], [7.44, 0.42, 8.02], [7.04, 3.31, 6.26], [9.89, 4.05, 4.51], [1.38, 11.17, 5.9], [2.56, 8.96, 10.07], [7.88, 1.27, 3.46], [9.54, 6.86, 9.67], [8.64, 3.58, 9.26], [3.49, 11.12, 0.89], [3.86, 5.19, 6.27], [9.26, 9.85, 5.39], [7.02, 0.62, 0.3], [10.47, 10.03, 10.74], [9.16, 5.65, 1.6], [0.15, 10.56, 2.51], [5.87, 8.89, 4.39], [10.29, 2.05, 0.83], [3.13, 8.53, 6.9], [6.3, 5.73, 9.06]]}}, "density": {"method": "The volume that VASP's r²SCAN+rVV10 gave after the learned potential's quench.", "known_error": "It was 4% from the measured density (root mean square) in 45 oxide glasses and dense films.", "g_per_cm3": 6.9}, "thermal_conductivity": {"method": "Calculated by the harmonic theory of Allen and Feldman, in r²SCAN+rVV10 without spin, by our plane-wave PAW DFT code. That relaxed the cell's atoms again at its volume, to 0.003 eV/Å, and found its force constants by perturbation theory, at 500 eV and Γ. They were interpolated to 4×4×4 wavevectors, with the long-ranged forces of the Born charges. A mode's diffusivity sums its couplings to the others by the heat flux, and we gave that sum's delta function a Gaussian's standard deviation of 1.1 meV, which is four spacings of the lower half of the modes. The modes have Bose–Einstein statistics, and the structure is frozen at every temperature. Anharmonicity, the long free paths of sound waves, any electrons' heat and a film's interfaces are left out.", "known_error": "It usually reads low, and it failed its check on films. For about 55 bulk oxide glasses at room temperature, it gave a median 0.8 of the measured value, and 0.65 to 1.1 for eight in ten. About a quarter of those were measured as diffusivities, which we multiplied by our own heat capacities. For 19 oxide and nitride films the median was 0.8 too, but that range was 0.5 to 1.6, and it predicted the changes between one laboratory's films no better than assuming none. In–Zn and In–Ga–Zn oxides read 0.45 to 0.75, and no oxide of Hf or Zr could be checked. Other temperatures are nearly unchecked, and the cold values can be much lower still, as Si₃N₄'s was at 100 K.", "at_300_k_w_per_m_k": 0.677, "along_x_y_and_z_at_300_k_w_per_m_k": [0.724, 0.654, 0.653], "by_temperature_w_per_m_k": {"100 K": 0.361, "150 K": 0.48, "200 K": 0.565, "250 K": 0.629, "300 K": 0.677, "400 K": 0.742, "500 K": 0.782, "600 K": 0.807}}, "dielectric_response": {"method": "Perturbation theory in r²SCAN+rVV10 by our DFT code, on a shifted 2×2×2 mesh, with the ions' part from the harmonic modes at Γ. One soft mode can dominate that part in a cell.", "known_error": "These weren't themselves checked against measurements. In 356 oxide cells both constants were a median 2% above those of a method in VASP, whose static constant erred by about 25% against measured oxides. That one was 1.6 to 1.8 times too high for five of nine films with much La or Zr, and only 0.4 to 0.6 of the four highest measured constants, those of Nb₂O₅, SrTa₂O₆, LaLuO₃ and a bismuth borate.", "electronic_dielectric_constant": 4.03, "static_dielectric_constant": 21.4, "mean_born_charges_e": {"Al": 3.41, "O": -2.47, "Ta": 6.2}}, "run_times": ["r²SCAN+rVV10 relaxation, perturbation theory with a field and Allen–Feldman sums in our DFT code (103 atoms): 755 s on 16 vCPUs (AMD EPYC)."]}